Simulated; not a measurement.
{"material": "Ni(001) on YSi(111) (CrB structure)", "family": "metal films on ceramics with which they would react", "design": {"metal": "Ni(001)", "substrate": "YSi(111)"}, "interface": "Ni(001) on YSi(111) (CrB structure)", "metal_structure": "fcc", "model": "A clean film on a clean face, at 0 K. It is strained to a common cell with at least six of its atoms to a layer, and never to a smaller one or a multiple of that, even where the two lattices match, so it usually meets the face at many different sites. The work of adhesion is the work to part them, or twice the metal's surface energy if that is less. The contact angle follows from it by the Young–Dupré equation.", "method": "r²SCAN+rVV10 with PAW at 450 eV, in the DFT code. The learned potential PET-MAD searched for the face's reconstruction and the film's placing, and DFT relaxed the lowest that it found, with the ceramic's lower half held and the film's outer layers rigid. There is no dipole correction. Each material's crystal and surface energy, and an insulator's band edges, were calculated once beforehand, and aren't among this design's timed runs.", "check_against_measurements": {"summary": "This method failed its check. On 45 pairs that would react, changes in the work of adhesion were 1.3 J/m² from those of liquid drops, mostly read at second hand, where 0.45 was allowed and predicting none gives 0.94. Under half of the large changes had the right sign. The drops' works were divided by 0.78, for temperature. A real drop lies on the products of its reaction, while this film lies on the unreacted crystal. The angle was not scored, and the height and any barrier are unchecked.", "properties": {}}, "warnings": ["The pair was screened for reactions by a potential with no spin, which can miss this metal's."], "caution": "Some of these results are doubtful; see the notes after them.", "work_of_adhesion_J_per_m2": 3.52, "work_to_part_J_per_m2": 3.52, "work_to_part_before_sides_relax_J_per_m2": 4.17, "work_to_part_by_PET_MAD_J_per_m2": 3.4, "given_back_as_sides_relax_J_per_m2": {"film": 0.27, "ceramic": 0.38}, "contact_angle_degrees": 78, "metal_surface_energy_J_per_m2": 2.91, "ceramic_surface_energy_mean_of_both_faces_J_per_m2": 1.32, "first_layer_above_highest_ceramic_atom_angstrom": 1.54, "first_layer_to_nearest_ceramic_atom": {"Ni–Si": {"least_angstrom": 2.18, "mean_angstrom": 2.52, "film_atoms": 16, "film_atoms_near_the_least": 13, "near_means_within_angstrom": 0.35}, "Ni–Y": {"least_angstrom": 2.48, "mean_angstrom": 2.83, "film_atoms": 16, "film_atoms_near_the_least": 8, "near_means_within_angstrom": 0.35}}, "in_the_top_angstrom_of_a_cell_of_the_bare_face": "2 Si and 2 Y", "area_angstrom2": 94.0, "film_principal_strains": [-0.0059, -0.0161], "angle_as_laid_between_film_shortest_in_plane_bond_and_face_shortest_repeat_degrees": 8.0, "k_mesh": [4, 2, 1], "crystals": ["YSi is indexed in Cmcm, with a = 4.275 Å, b = 10.536 Å, c = 3.833 Å, as DFT relaxed it. It started from the Materials Project's entry mp-9972, which PET-MAD relaxed first."], "structure_relaxed_by_PET_MAD": {"cell_angstrom": [[-4.078, 5.512, 0.0], [-12.978, -5.512, 0.0], [0.0, 0.0, 24.53]], "elements": ["Si", "Si", "Si", "Y", "Y", "Y", "Y", "Y", "Y", "Si", "Si", "Si", "Si", "Si", "Si", "Y", "Y", "Y", "Y", "Y", "Y", "Si", "Si", "Si", "Si", "Si", "Si", "Y", "Y", "Y", "Y", "Y", "Y", "Si", "Si", "Si", "Ni", "Ni", "Ni", "Ni", "Ni", "Ni", "Ni", "Ni", "Ni", "Ni", "Ni", "Ni", "Ni", "Ni", "Ni", "Ni", "Ni", "Ni", "Ni", "Ni", "Ni", "Ni", "Ni", "Ni", "Ni", "Ni", "Ni", "Ni", "Ni", "Ni", "Ni", "Ni", "Ni", "Ni", "Ni", "Ni", "Ni", "Ni", "Ni", "Ni", "Ni", "Ni", "Ni", "Ni", "Ni", "Ni", "Ni", "Ni", "Ni", "Ni", "Ni", "Ni", "Ni", "Ni", "Ni", "Ni", "Ni", "Ni", "Ni", "Ni", "Ni", "Ni", "Ni", "Ni"], "positions_angstrom": [[-5.511, -0.27, 5.5], [-3.903, 5.242, 5.5], [-11.196, -0.27, 5.5], [-5.375, 2.652, 5.73], [-12.667, -2.861, 5.73], [-6.982, -2.861, 5.73], [-8.344, 0.447, 6.313], [-2.659, 0.447, 6.313], [-14.029, 0.447, 6.313], [-8.256, 3.41, 6.362], [-2.571, 3.41, 6.362], [-9.864, -2.103, 6.362], [-9.698, 2.487, 8.264], [-4.013, 2.487, 8.264], [-11.306, -3.026, 8.264], [-5.45, -0.085, 8.443], [-16.82, -0.085, 8.443], [-11.135, -0.085, 8.443], [-6.81, 3.288, 9.104], [-14.063, -2.243, 9.154], [-8.399, -2.208, 9.047], [-8.278, 0.741, 9.176], [-2.581, 0.712, 9.193], [-13.899, 0.735, 9.143], [-4.139, -0.273, 10.966], [-15.441, -0.343, 12.244], [-9.688, -0.203, 10.959], [-9.767, 2.702, 11.253], [-3.745, 2.57, 11.457], [-10.98, -3.002, 11.314], [-6.806, 0.677, 11.622], [-1.2, 0.132, 11.656], [-12.498, 0.258, 11.705], [-7.153, 3.445, 12.227], [-13.642, -2.638, 12.168], [-8.287, -1.79, 12.146], [-20.922, 4.222, 13.789], [-18.896, 1.544, 13.765], [-19.176, -0.958, 13.901], [-21.223, 1.819, 13.925], [-21.551, -0.498, 13.341], [-21.805, -3.01, 13.744], [-23.537, 2.083, 13.885], [-23.996, -0.44, 13.829], [-24.231, -2.826, 13.768], [-26.439, 0.104, 13.279], [-26.715, -2.356, 13.797], [-27.088, -4.684, 13.748], [-28.732, 0.4, 14.024], [-29.089, -1.925, 13.732], [-16.499, 1.208, 13.63], [-18.533, 3.951, 13.868], [-15.471, -0.213, 15.544], [-17.464, 2.49, 15.528], [-17.819, 0.124, 15.522], [-19.858, 2.854, 15.577], [-20.21, 0.409, 15.526], [-20.571, -1.994, 15.55], [-22.235, 3.182, 15.589], [-22.583, 0.668, 15.516], [-22.907, -1.695, 15.501], [-24.976, 1.049, 15.489], [-25.336, -1.324, 15.533], [-25.697, -3.704, 15.563], [-27.283, 1.431, 15.521], [-27.677, -0.987, 15.53], [-28.09, -3.355, 15.524], [-30.128, -0.615, 15.579], [-20.877, 4.202, 17.296], [-18.838, 1.446, 17.296], [-19.186, -0.966, 17.296], [-21.225, 1.79, 17.296], [-21.572, -0.621, 17.296], [-21.92, -3.033, 17.296], [-23.611, 2.135, 17.296], [-23.959, -0.277, 17.296], [-24.307, -2.688, 17.296], [-26.346, 0.068, 17.296], [-26.694, -2.344, 17.296], [-27.042, -4.756, 17.296], [-28.733, 0.412, 17.296], [-29.081, -1.999, 17.296], [-16.451, 1.101, 17.296], [-18.49, 3.857, 17.296], [-15.432, -0.277, 19.03], [-17.47, 2.479, 19.03], [-17.818, 0.068, 19.03], [-19.857, 2.824, 19.03], [-20.205, 0.412, 19.03], [-20.553, -1.999, 19.03], [-22.244, 3.168, 19.03], [-22.592, 0.757, 19.03], [-22.94, -1.655, 19.03], [-24.979, 1.101, 19.03], [-25.326, -1.31, 19.03], [-25.674, -3.722, 19.03], [-27.365, 1.446, 19.03], [-27.713, -0.966, 19.03], [-28.061, -3.377, 19.03], [-30.1, -0.621, 19.03]]}, "structure_relaxed_by_DFT": {"cell_angstrom": [[-4.078, 5.512, 0.0], [-12.978, -5.512, 0.0], [0.0, 0.0, 24.53]], "elements": ["Si", "Si", "Si", "Y", "Y", "Y", "Y", "Y", "Y", "Si", "Si", "Si", "Si", "Si", "Si", "Y", "Y", "Y", "Y", "Y", "Y", "Si", "Si", "Si", "Si", "Si", "Si", "Y", "Y", "Y", "Y", "Y", "Y", "Si", "Si", "Si", "Ni", "Ni", "Ni", "Ni", "Ni", "Ni", "Ni", "Ni", "Ni", "Ni", "Ni", "Ni", "Ni", "Ni", "Ni", "Ni", "Ni", "Ni", "Ni", "Ni", "Ni", "Ni", "Ni", "Ni", "Ni", "Ni", "Ni", "Ni", "Ni", "Ni", "Ni", "Ni", "Ni", "Ni", "Ni", "Ni", "Ni", "Ni", "Ni", "Ni", "Ni", "Ni", "Ni", "Ni", "Ni", "Ni", "Ni", "Ni", "Ni", "Ni", "Ni", "Ni", "Ni", "Ni", "Ni", "Ni", "Ni", "Ni", "Ni", "Ni", "Ni", "Ni", "Ni", "Ni"], "positions_angstrom": [[-5.511, -0.27, 5.5], [-3.903, 5.242, 5.5], [-11.196, -0.27, 5.5], [-5.375, 2.652, 5.73], [-12.667, -2.861, 5.73], [-6.982, -2.861, 5.73], [-8.344, 0.447, 6.313], [-2.659, 0.447, 6.313], [-14.029, 0.447, 6.313], [-8.256, 3.41, 6.362], [-2.571, 3.41, 6.362], [-9.864, -2.103, 6.362], [-9.698, 2.487, 8.264], [-4.013, 2.487, 8.264], [-11.306, -3.026, 8.264], [-5.45, -0.085, 8.443], [-16.82, -0.085, 8.443], [-11.135, -0.085, 8.443], [-6.815, 3.278, 9.101], [-14.074, -2.236, 9.14], [-8.404, -2.222, 9.032], [-8.29, 0.727, 9.169], [-2.576, 0.706, 9.191], [-13.901, 0.717, 9.136], [-4.13, -0.284, 10.982], [-15.414, -0.353, 12.214], [-9.689, -0.221, 10.978], [-9.754, 2.688, 11.234], [-3.765, 2.58, 11.422], [-10.982, -2.993, 11.291], [-6.794, 0.665, 11.604], [-1.176, 0.158, 11.635], [-12.494, 0.303, 11.679], [-7.116, 3.431, 12.151], [-13.639, -2.613, 12.133], [-8.273, -1.826, 12.073], [-20.899, 4.21, 13.785], [-18.873, 1.538, 13.783], [-19.158, -0.97, 13.88], [-21.212, 1.796, 13.922], [-21.53, -0.548, 13.351], [-21.791, -3.033, 13.75], [-23.526, 2.099, 13.886], [-23.966, -0.406, 13.854], [-24.224, -2.789, 13.785], [-26.384, 0.053, 13.298], [-26.691, -2.371, 13.78], [-27.068, -4.709, 13.773], [-28.695, 0.416, 14.009], [-29.077, -1.917, 13.742], [-16.476, 1.206, 13.628], [-18.516, 3.933, 13.88], [-15.454, -0.22, 15.551], [-17.446, 2.491, 15.537], [-17.806, 0.11, 15.53], [-19.851, 2.847, 15.581], [-20.193, 0.404, 15.532], [-20.549, -1.988, 15.554], [-22.218, 3.181, 15.585], [-22.565, 0.683, 15.52], [-22.887, -1.691, 15.513], [-24.96, 1.058, 15.511], [-25.33, -1.325, 15.539], [-25.677, -3.707, 15.562], [-27.272, 1.435, 15.518], [-27.666, -0.987, 15.527], [-28.065, -3.355, 15.537], [-30.101, -0.605, 15.578], [-20.862, 4.203, 17.308], [-18.824, 1.447, 17.308], [-19.172, -0.965, 17.308], [-21.21, 1.792, 17.308], [-21.558, -0.62, 17.308], [-21.906, -3.032, 17.308], [-23.597, 2.136, 17.308], [-23.945, -0.276, 17.308], [-24.293, -2.687, 17.308], [-26.332, 0.069, 17.308], [-26.68, -2.343, 17.308], [-27.028, -4.754, 17.308], [-28.719, 0.414, 17.308], [-29.066, -1.998, 17.308], [-16.437, 1.102, 17.308], [-18.476, 3.859, 17.308], [-15.417, -0.276, 19.041], [-17.456, 2.481, 19.041], [-17.804, 0.069, 19.041], [-19.843, 2.825, 19.041], [-20.191, 0.414, 19.041], [-20.539, -1.998, 19.041], [-22.23, 3.17, 19.041], [-22.578, 0.758, 19.041], [-22.926, -1.654, 19.041], [-24.964, 1.102, 19.041], [-25.312, -1.309, 19.041], [-25.66, -3.721, 19.041], [-27.351, 1.447, 19.041], [-27.699, -0.965, 19.041], [-28.047, -3.376, 19.041], [-30.086, -0.62, 19.041]]}, "notes_on_the_results": {"warnings": ["The ceramic's top, from which the height is taken, is at its highest Si, and 0.25 Å above the bare face's. Of the atoms in its outer 1 Å, 4 of 6 Si have risen by 0.11 to 1.10 Å, 2 of 6 Y have risen by 0.12 to 0.26 Å, 2 of 6 Si have sunk by 0.13 Å and 1 of 6 Y has sunk by 0.13 Å. The rest have kept their heights within 0.1 Å.", "The ceramic itself would cleave for less than the work of adhesion, at 2.64 J/m².", "By PET-MAD's energies of known phases, these two would react, by 0.37 eV an atom. This is their contact before any new phase has grown."]}, "run_times": ["search of a film's placings with PET-MAD (100 atoms): 63 s on 16 vCPUs (Intel Xeon).", "r²SCAN+rVV10 relaxation of a slab, 5 runs (36 to 100 atoms): 67 to 3,217 s each on 16 vCPUs (AMD EPYC, Intel Xeon)."]}